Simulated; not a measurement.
{"property": "binding of a point defect to a dislocation", "host": "BAs", "host_structure": "zinc-blende", "dislocation": "90° Shockley partial", "burgers_vector": "1/6⟨112⟩, 1.95 Å long", "line": "⟨110⟩", "glide_plane": "{111}", "core": "As core", "form": "glide set, with the double-period reconstruction", "defect": "In in place of As", "series": ["Substitutes for As, and its vacancy, at the 90° Shockley partial (As core; double period) in BAs, by defect", "In in place of As at the dislocations of BAs, by dislocation"], "definition": "The defect's energy in the perfect crystal less that at its best place found at the core, each over the same cell without it, so that a positive value means attraction. The defect is defined by the atoms added and removed, and may take any shape. The main value has the Fermi level 15% of the way up each method's own gap, which is about as near to the middle as the clean cores stay neutral in both r²SCAN and HSE06, and on each side the charge that HSE06 makes stable there, among those found. The cores' own bands keep their filling. The guest has left its site and is bonded to As, as when it changes places with a neighbour, both at the core and in the perfect crystal. No start had the guest and that neighbour far apart, which may be lower still.", "cell": "A periodic cell of 576 atoms, 13.5 Å long along the line, has two straight dislocations of opposite sign, joined by a ribbon of intrinsic stacking fault. Each lies 17 Å from the nearest other, and the cell was strained to cancel its mean stress, except along the line. The two cores are chemically unlike, and can carry opposite charges, which shifts each one's electrostatic potential. One dislocation takes the defect.", "method": "Plane-wave PAW DFT in our DFT code, at 0 K, with no vibrations or spin–orbit coupling. Every run has a cutoff of 330 eV (the middle of its fade, and below the program's default for many elements), with our DFT code's larger frozen core for As, and Gaussian smearing of 0.01 eV. r²SCAN relaxed the structures, at its own lattice. The values in HSE06 and a dielectric-dependent r²SCAN hybrid (10.7% exact exchange, which is 1/ε∞ in r²SCAN) are single points on those. Each supercell's energy follows our DFT code's search for lower electronic states, magnetic ones included. The reference is a perfect supercell of 576 atoms with the same length along the line. Forces are under 0.02 eV/Å, at the k-point (¼, ¼, ¼). Charged cells have Kumagai and Oba's correction, with r²SCAN's static permittivity (a mean of 9.4), and the two cells are aligned by the potential at the atoms farthest from the cores. A charge counts only where our own test finds its carriers bound to the defect, and not spread through the cell or along a core. A carrier that only a hybrid's own relaxation would trap is missed.", "search": "At the core the learned potential PET-MAD made 64 relaxations, from unlike sites and from random leaps. At each charge of the main search another learned potential relaxed 43 starts. DFT relaxed 31 structures: the lowest of those and some sites picked for their strain or bonding, and at other charges its own lowest and some with a bond opened, and some in which the guest had changed places with a neighbour, on selected bonds only. The perfect crystal was searched likewise, with 11 in DFT, some from such a change of places.", "known_errors": "This kind of calculation missed its small check against measurements. In Si, r²SCAN binds neutral O 44% and neutral B 90% more strongly than measured, and neutral Au 53% more weakly, though measurements average over sites. A weaker check of sites, mostly against images of nitride alloys, passed with 9 of 10: in eight cases in GaN, AlN and diamond (four from one experiment) r²SCAN puts the solute on the observed side of the core, as its size alone would, and in GaN it picks the dislocation that gathers more Al, but not the one that gathers more Mg. Binding energies in other hosts, and the charge levels, are unchecked. In 15 repeats, a cell with 1.8 times the atoms changed r²SCAN's binding by 0.025 eV (3%) on average, and by up to 0.08 eV (20%) for a charged dopant in GaAs. In 5, a longer line changed it by 0.016 eV (1%) on average. In 29 random cases, two searches from different seeds, one twice as wide and neither with exchanges of atoms, gave main values within 0.05 eV in 25. For a vacancy and an interstitial in SiC they differed by 0.6 and 0.7 eV (19 and 66%). In 6 cases the energy at some charge differed by over 0.1 eV, so the other charges and the levels are less sure. On 67 bindings in 14 semiconductors, r²SCAN in VASP differed by 0.024 eV (2%) on average, and at most by 0.18 eV (43%), for Cu in InP. That leaves out five in which VASP ended in another spin state, and those in which it gave no value. In 58 tests of r²SCAN, PBEsol and RPBE on small cells, these settings gave forces within 0.5% of those at 600 eV with the default cores.", "doubts": ["A charged defect's binding here includes the electrostatic potential of a charged line, which depends on the distance to the other core, and in a real crystal on its screening.", "Some of these results are doubtful; see the notes after them."], "charge": {"at_the_core": -2, "in_the_perfect_crystal": 0}, "binding_energy_eV": {"r²SCAN": 2.38, "HSE06": 2.05, "dielectric-dependent r²SCAN hybrid": 2.11}, "agreement": "All find attraction. They span 0.33 eV, or 15% of their mean size.", "by_charge": {"+2": {"r²SCAN at the core": "not calculated", "r²SCAN in the perfect crystal": "leaves holes in a band"}, "+1": {"r²SCAN at the core": "not calculated", "r²SCAN in the perfect crystal": "4 B at 2.27–2.28 Å, 3.0 μB, and metastable, as freeing carriers to a band gains 0.40 eV"}, "0": {"r²SCAN at the core": "2 B + 3 As at 2.29–2.82 Å, 0.0 μB, and metastable, as freeing carriers to a band gains 0.41 eV", "r²SCAN in the perfect crystal": "1 B + 3 As at 2.24–2.49 Å, 0.0 μB"}, "−1": {"r²SCAN at the core": "1 B + 4 As at 2.23–2.74 Å, 1.0 μB, and metastable, as freeing carriers to a band gains 0.05 eV", "r²SCAN in the perfect crystal": "1 B + 3 As at 2.19–2.49 Å, 1.0 μB"}, "−2": {"r²SCAN at the core": "2 B + 4 As at 2.35–2.85 Å, 0.0 μB", "r²SCAN in the perfect crystal": "1 B + 3 As at 2.13–2.49 Å, 0.0 μB", "binding_eV": {"r²SCAN": 3.56, "HSE06": 3.59}}, "−3": {"r²SCAN at the core": "1 B + 4 As at 2.26–2.74 Å, 1.0 μB, but not stable while the clean core is neutral, so the core itself may hold these carriers", "r²SCAN in the perfect crystal": "not calculated"}}, "charge_levels": {"about": "Transitions between the charges that count, in eV above the perfect crystal's valence edge, so with no shallow, hydrogen-like ones. HSE06 has only the charges that r²SCAN makes stable, or nearly so, in or near its gap, at the core or in the crystal. The core's are given only within the window in which the clean core stays neutral, as judged by the clean array's bands and by opening a bond to trap two carriers. Here it's narrowed by a deeper trap, which separate runs found by relaxing a guest's charged form without the guest.", "r²SCAN": {"crystal's_gap": 1.4, "in_the_perfect_crystal": {"0/−1": 0.49, "−1/−2": 1.11}, "window": [0.11, 0.23], "at_the_core": "none found", "binding_eV_with_the_Fermi_level_at_the_window's_ends": [2.18, 2.42]}, "HSE06": {"crystal's_gap": 1.84, "in_the_perfect_crystal": {"0/−1": 0.72, "−1/−2": 1.38}, "window": [0.13, 0.6], "at_the_core": {"−1/−2": 0.23}, "binding_eV_with_the_Fermi_level_at_the_window's_ends": [1.85, 2.7]}}, "structures_in_r²SCAN": {"about": "Of the main states. Atoms are given in Å from the guest, with z along the line, and at the core y normal to {111}. The crystal's nearest neighbours are 2.07 Å apart. A Löwdin charge depends on its basis, and suits only a comparison of the two places.", "clean_core": {"period_ang": 6.77, "in_6.77_ang_of_line": {"rings_of_3_4_5_or_7_atoms": {"5": 4, "7": 8}, "atoms_without_their_four_usual_neighbours": {"As bonded to 1 As and 3 B": 4}}, "shortest_and_longest_bonds_ang": {"B–As": [2.02, 2.24], "As–As": [2.54, 2.55]}, "least_and_greatest_bond_angle_deg": [94, 134]}, "at_the_core": {"ang_from_the_core's_middle": 0.4, "side": "level with its middle", "clean_site's_Voronoi_volume_percent_over_the_crystal's": 10.3, "clean_site's_neighbours": {"As": 1, "B": 3}, "electron's_potential_energy_at_the_clean_site_over_the_far_atoms'_eV": -0.87, "nearest_atoms": "2 B + 4 As at 2.35–2.85 Å", "ang_off_its_site": 1.18, "host_atoms_that_moved_over_0.3_bonds": 2, "Lowdin_charge_e": 0.3, "moment_added_to_the_cell_muB": 0.0, "charge_correction_eV": 0.34, "shape": "The guest has left its site and is bonded to As, as when it changes places with a neighbour. The clean site is the one that it has left.", "atoms": ["In 0.00 0.00 0.00", "B 0.38 -0.86 -2.15", "As -0.09 2.50 0.37", "As 0.31 -0.62 2.57", "As -2.63 -0.54 0.38", "As 2.63 -0.58 0.34", "B 0.04 -2.45 -1.46", "B -0.65 0.19 -2.92", "As 0.88 -3.24 0.35", "B 0.00 -2.61 2.15", "B -1.17 3.07 -1.32", "B 1.97 3.03 0.38", "B 3.45 0.21 -1.32"]}, "in_the_perfect_crystal": {"nearest_atoms": "1 B + 3 As at 2.24–2.49 Å", "ang_off_its_site": 1.64, "host_atoms_that_moved_over_0.3_bonds": 1, "Lowdin_charge_e": 0.42, "moment_added_to_the_cell_muB": 0.0, "relaxation_volume_from_the_cell's_pressure_ang3": 8.0, "shape": "The guest has left its site and is bonded to As, as when it changes places with a neighbour.", "atoms": ["In 0.00 0.00 0.00", "B 0.01 2.24 0.00", "As 1.11 -1.17 1.89", "As 1.11 -1.17 -1.89", "As -2.20 -1.17 0.00", "B -0.87 2.29 1.52", "B -0.87 2.29 -1.52", "B 1.76 2.30 0.00", "B 0.02 -0.43 3.45", "B 0.02 -0.43 -3.45", "B -3.01 -0.43 1.72", "B -3.01 -0.43 -1.72", "B 3.00 -0.43 1.74", "B 3.00 -0.43 -1.74", "As -2.89 1.65 1.66", "As -2.89 1.65 -1.67"]}}, "notes_on_the_results": {"doubts": ["Atoms over two bonds from the defect moved by up to 0.8 Å, so the core has shifted or been rebuilt, and the value holds for one defect in each 14 Å of line.", "Our DFT code warned of gap_may_close in HSE06 and the dielectric-dependent r²SCAN hybrid."]}, "run_times": ["r²SCAN relaxation of the host alone in the dipole's cell, with a search for lower electronic states, in our DFT code (576 atoms): 20 s on one H100.", "a search of a defect's sites and shapes, with the learned potential PET-MAD, 2 runs (576 atoms): 210 to 345 s each on 16 vCPUs (AMD EPYC 9755).", "r²SCAN relaxation of the defect in the dipole's cell, with a search for lower electronic states, in our DFT code, 31 runs (576 atoms): 21 to 178 s each on one H100.", "relaxations with a learned potential, and not DFT, 10 runs (576 atoms): 4 to 8 s each on one shared H100.", "r²SCAN relaxation of the host after the guest has left, in the dipole's cell, with a search for lower electronic states, in our DFT code, 6 runs (576 atoms): 21 to 36 s each on one H100.", "HSE06 single point of the defect in the dipole's cell, with a search for lower electronic states, in our DFT code, 4 runs (576 atoms): 34 to 39 s each on one H100.", "HSE06 single point of the host alone in the dipole's cell, with a search for lower electronic states, in our DFT code (576 atoms): 34 s on one H100.", "r²SCAN relaxation of carriers that the clean core traps, in the dipole's cell, with a search for lower electronic states, in our DFT code, 2 runs (576 atoms): 22 s each on one H100.", "HSE06 single point of carriers that the clean core traps, in the dipole's cell, with a search for lower electronic states, in our DFT code (576 atoms): 34 s on one H100.", "dielectric-dependent r²SCAN hybrid single point of the defect in the dipole's cell, with a search for lower electronic states, in our DFT code (576 atoms): 49 s on one H100.", "dielectric-dependent r²SCAN hybrid single point of the host alone in the dipole's cell, with a search for lower electronic states, in our DFT code (576 atoms): 42 s on one H100.", "r²SCAN relaxation of the host alone in the perfect supercell, with a search for lower electronic states, in our DFT code (576 atoms): 20 s on one H100.", "r²SCAN relaxation of the defect in the perfect supercell, with a search for lower electronic states, in our DFT code, 11 runs (576 atoms): 21 to 209 s each on one H100.", "HSE06 single point of the defect in the perfect supercell, with a search for lower electronic states, in our DFT code, 4 runs (576 atoms): 36 to 95 s each on one H100.", "HSE06 single point of the host alone in the perfect supercell, with a search for lower electronic states, in our DFT code (576 atoms): 38 s on one H100.", "dielectric-dependent r²SCAN hybrid single point of the defect in the perfect supercell, with a search for lower electronic states, in our DFT code (576 atoms): 48 s on one H100.", "dielectric-dependent r²SCAN hybrid single point of the host alone in the perfect supercell, with a search for lower electronic states, in our DFT code (576 atoms): 47 s on one H100."]}